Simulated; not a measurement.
{"formula": "Au4SnP10", "space_group": "R3m", "property": "phonon spectrum", "method": {"name": "harmonic phonons by finite displacements in r²SCAN", "program": "The DFT code for the forces and phonopy 4.13 for the dynamical matrices, with our own scripts for the force constants, their interpolation and the sums", "known_error": "In our tests on crystals that r²SCAN makes metals without moments, the entropy at 298 K was typically 2% from the measured one and at worst 13% too low (13 crystals), the highest optical frequency at Γ, without any longitudinal shift, typically 4% and at worst 14% (14), and the zone's boundary wasn't tested. Those tests had phonopy's usual interpolation, and not this one, which hasn't been tested against measurement. It's least sure for the softest sound waves, which it can make too stiff or too soft, and so for the displacements, above all in layers, chains or molecules."}, "notes": ["The force constants are from frozen waves at 4 distinct wavevectors, on a superlattice that is at least 14 Å across. The softest waves were calculated again with more k-points.", "The electrons are smeared by 0.15 eV, which weakens any anomaly that comes from the Fermi surface.", "The sums over the modes are given whether or not the crystal survives to each temperature, and leave out anharmonicity, thermal expansion and the electrons' part.", "The k-points can move a metal's low modes far: in our tests a denser mesh raised one by half in one metal, and made a large imaginary one real in another.", "An instability that the Fermi surface causes between the calculated wavevectors could be missed, as could a weak one to a uniform strain.", "The Debye temperature is that of a Debye spectrum with the same mean frequency, and can lie far from the usual one, which rests on the sound waves.", "Wavevectors q are in the reciprocal axes of the conventional cell.", "The values leave out spin–orbit coupling."], "structure": {"cell": {"a": 7.433, "c": 18.408}, "sites": [["Au", "3a", 0, 0, 0], ["Au", "9b", 0.143, 0.857, 0.4637], ["Sn", "3a", 0, 0, 0.58], ["P", "3a", 0, 0, 0.1301], ["P", "9b", 0.1575, 0.8425, 0.3315], ["P", "9b", 0.1734, 0.8266, 0.8351], ["P", "9b", 0.1739, 0.8261, 0.9541]], "relaxed_in": "r²SCAN", "starting_structure": "a calculated one, made by putting other elements into a structure from the Materials Project or the Crystallography Open Database and relaxing it with the learned potential PET-OMat"}, "values": {"has_imaginary_modes": false, "highest_frequency_cm-1": 495, "optical_frequencies_at_gamma_cm-1": [26, 49, 49, 64, 67, 67, 71, 73, 73, 89, 89, 125, 125, 126, 128, 156, 160, 160, 206, 206, 275, 275, 277, 281, 284, 284, 344, 347, 347, 397, 411, 411, 428, 429, 458, 459, 459, 463, 463, 474, 483, 483], "frequencies_at_zone_boundary_cm-1": {"q = (1/2, 0, 1/2)": [10, 32, 46, 49, 54, 64, 69, 72, 75, 76, 79, 82, 92, 110, 123, 136, 150, 155, 167, 167, 191, 213, 217, 277, 280, 284, 284, 288, 303, 324, 330, 338, 372, 385, 392, 400, 410, 455, 457, 459, 471, 471, 475, 481, 495], "q = (0, 1/2, 1)": [11, 34, 47, 63, 65, 69, 71, 72, 75, 76, 81, 85, 91, 108, 124, 147, 159, 160, 179, 182, 187, 204, 230, 274, 281, 282, 288, 295, 307, 321, 328, 330, 352, 379, 388, 392, 405, 448, 461, 466, 467, 471, 477, 485, 492], "q = (0, 0, 3/2)": [24, 40, 40, 58, 58, 65, 66, 66, 79, 79, 79, 84, 88, 88, 131, 142, 155, 155, 168, 168, 201, 216, 216, 274, 274, 275, 292, 292, 307, 324, 324, 343, 360, 391, 391, 391, 418, 457, 457, 457, 468, 468, 485, 485, 487]}, "dispersion_cm-1": {"(ζ, 0, 0)": {"ζ = 0": [0, 0, 0, 26, 49, 49, 64, 67, 67, 71, 73, 73, 89, 89, 125, 125, 126, 128, 156, 160, 160, 206, 206, 275, 275, 277, 281, 284, 284, 344, 347, 347, 397, 411, 411, 428, 429, 458, 459, 459, 463, 463, 474, 483, 483], "ζ = 3/4*": [16, 35, 45, 53, 63, 67, 71, 72, 75, 75, 78, 81, 91, 98, 127, 142, 153, 153, 167, 176, 187, 214, 215, 275, 277, 279, 290, 290, 298, 325, 333, 337, 367, 388, 392, 399, 412, 454, 456, 460, 468, 471, 481, 483, 490], "ζ = 3/2": [11, 34, 47, 63, 65, 69, 71, 72, 75, 76, 81, 85, 91, 108, 124, 147, 159, 160, 179, 182, 187, 204, 230, 274, 281, 282, 288, 295, 307, 321, 328, 330, 352, 379, 388, 392, 405, 448, 461, 466, 467, 471, 477, 485, 492]}, "(ζ, ζ, 0)": {"ζ = 0": [0, 0, 0, 26, 49, 49, 64, 67, 67, 71, 73, 73, 89, 89, 125, 125, 126, 128, 156, 160, 160, 206, 206, 275, 275, 277, 281, 284, 284, 344, 347, 347, 397, 411, 411, 428, 429, 458, 459, 459, 463, 463, 474, 483, 483], "ζ = 1/3*": [9, 32, 48, 57, 65, 69, 71, 74, 75, 76, 79, 82, 101, 104, 123, 147, 153, 164, 172, 182, 183, 210, 223, 279, 279, 282, 288, 293, 298, 327, 328, 333, 360, 379, 390, 396, 405, 451, 457, 466, 468, 471, 475, 485, 493], "ζ = 1/2": [11, 34, 47, 63, 65, 69, 71, 72, 75, 76, 81, 85, 91, 108, 124, 147, 159, 160, 179, 182, 187, 204, 230, 274, 281, 282, 288, 295, 307, 321, 328, 330, 352, 379, 388, 392, 405, 448, 461, 466, 467, 471, 477, 485, 492]}, "(0, 0, ζ)": {"ζ = 0": [0, 0, 0, 26, 49, 49, 64, 67, 67, 71, 73, 73, 89, 89, 125, 125, 126, 128, 156, 160, 160, 206, 206, 275, 275, 277, 281, 284, 284, 344, 347, 347, 397, 411, 411, 428, 429, 458, 459, 459, 463, 463, 474, 483, 483], "ζ = 3/4*": [25, 30, 30, 52, 52, 64, 64, 71, 71, 74, 74, 76, 89, 89, 128, 135, 140, 140, 164, 164, 176, 210, 210, 274, 274, 276, 286, 286, 292, 337, 337, 343, 383, 401, 401, 408, 423, 457, 458, 458, 465, 465, 482, 484, 484], "ζ = 3/2": [24, 40, 40, 58, 58, 65, 66, 66, 79, 79, 79, 84, 88, 88, 131, 142, 155, 155, 168, 168, 201, 216, 216, 274, 274, 275, 292, 292, 307, 324, 324, 343, 360, 391, 391, 391, 418, 457, 457, 457, 468, 468, 485, 485, 487]}}, "density_of_states": {"bin_width_cm-1": 25, "percent_of_modes": [2, 5, 13, 9, 3, 4, 6, 3, 4, 0, 1, 11, 2, 6, 2, 6, 4, 0, 12, 6]}, "mean_frequency_cm-1": 242, "mean_frequency_by_element_cm-1": {"Au": 72, "Sn": 111, "P": 323}, "debye_temperature_of_the_mean_frequency_K": 463, "widest_gap_cm-1": 44, "branch_groups": [{"branches": 14, "range_cm-1": [0, 110], "kinetic_energy_percent": {"Au": 80, "Sn": 13}}, {"branches": 9, "range_cm-1": [123, 230], "kinetic_energy_percent": {"P": 81, "Sn": 11}}, {"branches": 6, "range_cm-1": [274, 307], "kinetic_energy_percent": {"P": 96}}, {"branches": 8, "range_cm-1": [319, 429], "kinetic_energy_percent": {"P": 99}}, {"branches": 8, "range_cm-1": [448, 495], "kinetic_energy_percent": {"P": 100}}], "zero_point_energy_meV_per_atom": 44.9, "vibrational_free_energy_meV_per_atom": {"50 K": 44, "100 K": 40, "200 K": 22, "298 K": -5, "600 K": -128, "1000 K": -348}, "vibrational_entropy_J_per_K_mol_atoms": {"50 K": 5.1, "100 K": 11.5, "200 K": 22.2, "298 K": 30.3, "600 K": 46.4, "1000 K": 58.9}, "isochoric_heat_capacity_J_per_K_mol_atoms": {"50 K": 6.8, "100 K": 12.1, "200 K": 18.8, "298 K": 21.6, "600 K": 24.0, "1000 K": 24.6}, "isochoric_specific_heat_at_298_K_J_per_g_K": 0.266, "mean_on_site_force_constant_N_per_m": {"Au": 83, "Sn": 102, "P": 217}, "rms_displacement_along_one_axis_at_298_K_Å": {"Au": 0.168, "Sn": 0.144, "P": 0.086}, "rms_displacement_along_one_axis_at_0_K_Å": {"Au": 0.042, "Sn": 0.042, "P": 0.047}, "rms_displacement_by_axis_at_298_K_Å": {"Au": {"c": 0.101, "perpendicular to c": 0.193}, "Sn": {"c": 0.211, "perpendicular to c": 0.096}, "P": {"c": 0.081, "perpendicular to c": 0.088}}}, "ground_state": {"method": "r²SCAN", "program": "dft", "energy_above_hull_meV_per_atom": 1, "magnetic_order": "none"}, "notes_on_the_results": {"notes": ["For the interpolation, each force constant is shared among its pair's periodic images, with weights that fall as the seventh power of their distance, and the shares are then adjusted to meet Born and Huang's conditions of rotational invariance and zero stress. That leaves the modes at the superlattice's own wavevectors as they were calculated.", "The zone's boundary is listed only where a wave doubles the cell. The softest mode there has 88% of its kinetic energy on Au and 10% on Sn, and moves the atoms mostly perpendicular to c. Au moves furthest.", "The dispersion's lines are in the reciprocal axes of the conventional cell, and run from Γ up to the wave that doubles the primitive cell. A point with * is interpolated, which is least sure for the lowest branches, and can make a real mode imaginary, or an imaginary one real."]}, "run_times": {"this_property": ["r²SCAN single point, 139 runs: from 18 s (15 atoms, 400 k-points) to 6.2 min (30 atoms, 392 k-points) on 16 vCPUs, summing to 4.6 h.", "phonopy, phonon spectrum and thermal properties from given force constants (15 atoms): 1 s on 4 vCPUs (AMD EPYC).", "phonopy, phonon spectrum and thermal properties from given force constants (15 atoms): 2 s on 1 vCPU (Intel Xeon).", "phonopy, phonon density of states from given force constants (15 atoms): 1 s on 1 vCPU (Intel Xeon).", "phonopy, phonon dispersion from given force constants (15 atoms): 1 s on 1 vCPU (Intel Xeon).", "Together these used 74 vCPU-hours."]}}